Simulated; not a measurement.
{"formula": "Mg5PtAu4", "space_group": "P4/mmm", "property": "optical response and colour of a metal", "method": {"name": "r²SCAN", "program": "dft", "known_error": "In our tests on 21 metals, its reflectance near 633 nm missed the measured one by 4 percentage points in the median, but by 19 to 28 in copper, TiN and AuAl₂, and in an earlier test by 38 in VN."}, "notes": ["The spectrum is that of independent particles, without local fields or spin–orbit coupling. The free electrons' damping isn't calculated, but taken as 0.1 eV. The transitions between bands are smeared by 0.1 eV, and their lifetimes, which would smooth peaks and dips, are left out.", "A reflectance is a flat surface's at normal incidence, and the colour is that of its mirror reflection in daylight. They and ε are means over polarisations. The film is free-standing and has that mean ε, and the sunlight is AM1.5G. The sphere is far smaller than the wavelength, and a value for a range is a mean over photon energy.", "r²SCAN puts the filled d bands of Au too high, so any transitions from them begin too low, in a true metal by some tenths of an eV.", "The lowest plasmon is taken as the first energy at which ε₁ rises through zero with an ε₂ under 2, or under 5 if that zero is sharp. The strongest peak of energy loss can lie far higher. Over 8 eV ε₁ often grazes zero, so the plasmon can be many eV wide, and another zero could have counted. Its energy hasn't been tested against measurement."], "values": {"unscreened_plasma_energy_of_free_electrons_eV": 7.93, "least_unscreened_plasma_energy_over_polarisations_eV": 7.51, "polarisation_of_plasmon_and_onset": "none, as they are those of the mean ε", "lowest_plasmon_eV": 14.42, "interband_onset_eV": null, "reflectance_percent": {"450 nm": 82, "550 nm": 84, "633 nm": 85, "650 nm": 85}, "permittivity_at_633_nm": {"ε1": -26, "ε2": 13}, "interband_ε2": {"0.5 eV": 60, "0.75 eV": 41, "1 eV": 31, "1.25 eV": 23, "1.5 eV": 26, "2 eV": 11, "3 eV": 3.8, "5 eV": 2.6}, "plasmonic_quality_−ε1/ε2_at_633_nm": 2.0, "colour_CIELAB": {"L*": 94, "a*": 0, "b*": 2, "C*": 2}, "sunlight_absorbed_by_an_opaque_piece_percent": 15, "daylight_through_a_10_nm_film_percent": 26, "width_of_hyperbolic_range_eV": 0.0, "absorption_of_a_small_sphere_in_water_um2_per_um3": {"400 to 700 nm": 11, "700 to 1350 nm": 2.1}, "mean_interband_ε2_from_800_to_2500_nm": 34}, "structure": {"cell": {"a": 3.225, "c": 16.425}, "sites": [["Mg", "1a", 0, 0, 0], ["Mg", "2g", 0, 0, 0.2039], ["Mg", "2g", 0, 0, 0.4076], ["Pt", "1d", 0.5, 0.5, 0.5], ["Au", "2h", 0.5, 0.5, 0.1018], ["Au", "2h", 0.5, 0.5, 0.3056]], "relaxed_in": "r²SCAN", "starting_structure": "a calculated one from the Alexandria database"}, "ground_state": {"method": "r²SCAN", "program": "dft", "energy_above_hull_meV_per_atom": 6, "magnetic_order": "none"}, "notes_on_the_results": {"notes": ["The free electrons' plasma energy is 7.93 eV (8.1 across c and 7.5 along c). The mean ε₁ first rises through zero at 7.39 eV, but with an ε₂ of 2.3 that is too damped to count as a plasmon. With such a loss a zero counts only if its width is under a fifth of its energy, and this one's width is 5.23 eV. The lowest zero that is sharp, or has little loss, is the plasmon at 14.42 eV.", "Up to 8 eV, the mean ε₂ of the transitions between bands has a local peak of 3.6 at 5.8 eV. It is already over 1 at 0.3 eV, the lowest energy that is looked at, so no onset is given. A clear window, in which it stays under 1 just above the plasmon, is looked for only where the plasmon lies under 5 eV.", "Between 0.5 and 5 eV, a small sphere of it in water absorbs with its most prominent peak at 4.19 eV, where its cross-section for each volume is 177 μm² per μm³ and ε is −3.0 + 2.4i. The sphere's plasmon needs ε₁ near −3.5 and a small ε₂.", "From 7.30 eV to 7.52 eV, ε₁ is negative for one polarisation and positive for another. But to count as hyperbolic it has to be larger in size than ε₂ in both, and no such range is 0.05 eV wide. Within that stretch it comes nearest at 7.43 eV, where ε is 0.10 + 2.3i across c and −0.10 + 2.2i along c."]}, "run_times": {"this_property": ["r²SCAN single point with independent-particle optics (10 atoms, 392 k-points, 131 bands, k·p interpolation between the k-points): 1.7 min on 4 vCPUs (AMD EPYC)."]}}